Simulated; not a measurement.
{"formula": "Sr2SnRuO6", "space_group": "Fm-3m", "property": "relaxed structure and formation energy", "method": {"name": "r²SCAN", "program": "dft", "known_error": "On oxides and halides in our tests, it missed measured formation enthalpies by 0.07 eV per atom and volumes by 1% on average. Its competing phases and elements may have used any of our builds. Put on one zero, their energies agreed within 0.13 meV per atom in nine of ten, but about one magnetic run in fifty ended in another state."}, "notes": ["A learned potential took the relaxation's first steps, and DFT finished it. No distortion of lower symmetry was looked for, except any that an order of spins or orbitals brings, so the crystal may be unstable against one.", "The values with spin–orbit coupling rest on a further run, with no atom moved and the spins started along c. All the others leave it out.", "The hull is built from a list of measured and predicted phases of these elements, in the same method. Most of those were relaxed by a learned potential and then loosely by DFT, which in a few left the potential's cell as it was.", "In our tests the cohesive energies of 22 transition metals missed by 0.4 eV per atom on average, and a compound carries its elements' errors in proportion.", "Our list of phases has no other structure of this formula, so none was compared.", "Without a U, r²SCAN can turn an insulating oxide or halide with moments into a metal.", "The magnetic orders were compared without spin–orbit coupling, which is strong on Ru, and can change which is lowest.", "r²SCAN can give a metal moments that are too large, or that the real one lacks, and can choose the wrong order."], "caution": "Some of these results are doubtful; see the notes after them.", "structure": {"cell": {"a": 8.012}, "sites": [["Sr", "8c", 0.25, 0.25, 0.25], ["Sn", "4a", 0, 0, 0], ["Ru", "4b", 0.5, 0.5, 0.5], ["O", "24e", 0.2524, 0, 0]], "relaxed_in": "r²SCAN", "before_relaxation": {"source": "a calculated one from the Alexandria database", "space_group": "Fm-3m", "cell": {"a": 8.108}, "sites": [["Sr", "8c", 0.25, 0.25, 0.25], ["Sn", "4a", 0, 0, 0], ["Ru", "4b", 0.5, 0.5, 0.5], ["O", "24e", 0.2526, 0, 0]]}}, "values": {"formation_energy_eV_per_atom": -2.19, "energy_above_hull_meV_per_atom": 76, "cohesive_energy_eV_per_atom": 5.21, "band_gap_eV": 0.0, "states_at_fermi_level_per_eV_per_atom": 0.06, "unenhanced_sommerfeld_coefficient_mJ_per_K2_per_mol_of_atoms": 0.15, "density_g_per_cm3": 6.34, "volume_Å3_per_atom": 12.86, "magnetic_order": "antiferromagnetic", "kind_of_order_is_decided_in_this_method": true, "net_moment_μB_per_formula_unit": 0.0, "formation_energy_with_spin_orbit_eV_per_atom": -2.189, "band_gap_with_spin_orbit_eV": 0.0, "states_at_fermi_level_with_spin_orbit_per_eV_per_atom": 0.09, "dimensions_of_bonding": 3, "is_polar": false, "nearest_neighbours_Å": {"Ru–O": 1.98, "Sn–O": 2.02, "Sr–O": 2.83}, "neighbours": {"Sr": "12 O at 2.83 Å [SrO₁₂ cuboctahedron]", "Sn": "6 O at 2.02 Å [SnO₆ octahedron]", "Ru": "6 O at 1.98 Å [RuO₆ octahedron]", "O": "1 Ru at 1.98 Å, 1 Sn at 2.02 Å (Ru–O–Sn 180°) and 4 Sr at 2.83 Å"}, "shortest_distances_of_other_pairs_Å": {"Sr–Sn": 3.47, "Sr–Ru": 3.47}, "lowest_mixture_of_other_formulas": [{"formula": "SrRuO3", "space_group": "Pnma", "share_of_atoms": 0.5, "formation_energy_eV_per_atom": -2.052, "structure_is_from": "the Materials Project"}, {"formula": "SrSnO3", "space_group": "Pnma", "share_of_atoms": 0.5, "formation_energy_eV_per_atom": -2.482, "structure_is_from": "the Materials Project"}], "energy_above_that_mixture_meV_per_atom": 76}, "notes_on_the_results": {"notes": ["The states at the Fermi level are averaged over about 0.1 eV. Its bands overlap so little that this average may be what gives it most of them, so they and the Sommerfeld coefficient are only rough.", "Through its 12 O, Sr shares faces with 6 Sr, 4 Sn and 4 Ru, and corners with 12 Sr. Through its 6 O, Sn shares faces with 8 Sr, and corners with 6 Ru. Through its 6 O, Ru shares faces with 8 Sr, and corners with 6 Sn.", "The formation energy is relative to fcc Sr (ferromagnetic in r²SCAN, unlike the real metal; the moments lower that metal by about 8 meV per Sr atom), grey Sn, hcp Ru and O₂ molecules.", "In its magnetic order, a distortion strains the crystal by up to 1.2% and shifts atoms by up to 0.03 Å, which is averaged out in the structure that is given. Before that averaging, Ru has 6 O (2 at 1.93 and 4 at 2.01 Å).", "Any gap is under 0.05 eV, as the valence and conduction bands touch or nearly do. They are at most 0.01 eV apart.", "With spin–orbit coupling any gap is at most 0.03 eV."]}, "run_times": {"relaxation_and_ground_state": ["The learned potential PET-MAD, first guess at the structure, which DFT may not use (10 atoms): 18 s on 4 vCPUs (AMD EPYC).", "r²SCAN single point, 12 runs: from 9 s (10 atoms, 4×4×4 k-mesh, spin-polarised) to 32 s (20 atoms, 108 k-points, spin-polarised, light settings) on 4 vCPUs (Intel Xeon), summing to 3.2 min.", "r²SCAN single point, 2 runs (20 atoms, spin-polarised): 6 s (150 k-points) and 25 s (360 k-points) on 16 vCPUs.", "r²SCAN relaxation, 6 runs (spin-polarised): from 5 s (10 atoms, 7×7×7 k-mesh, 4 steps) to 27 s (20 atoms, 360 k-points, 5 steps) on 16 vCPUs (AMD EPYC), summing to 83 s.", "r²SCAN single point with band energies, 3 runs (20 atoms, 150 k-points, spin-polarised): from 9 s (bands at 3 k-points) to 81 s (bands at 290 k-points) on 16 vCPUs, summing to 1.7 min.", "r²SCAN single point with density of states (20 atoms, 72 k-points, 576-point k-mesh for the density of states, spin-polarised): 18 s on 16 vCPUs (AMD EPYC).", "r²SCAN+SOC single point with density of states (20 atoms, 72 k-points, 576-point k-mesh for the density of states): 2.1 min on 16 vCPUs (AMD EPYC).", "r²SCAN+SOC single point with band energies (20 atoms, 72 k-points, bands at 11 k-points): 27 s on 16 vCPUs (AMD EPYC).", "Together these used 2.0 vCPU-hours."]}}